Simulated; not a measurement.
{"formula": "ZnSiP2", "space_group": "I-42d", "property": "phonon-limited carrier mobility", "of": {"carriers": "holes"}, "method": {"name": "Iterated Boltzmann equation with all phonons and electron–phonon matrix elements in PBEsol at the structure given, dipoles and quadrupoles included, on bands that our own script fitted to HSE06's, with spin–orbit coupling in the bands but not in the permittivities", "program": "ABINIT 10.8.3, and our DFT code for HSE06's bands", "known_error": "It leaves out defects, dopants and two-phonon scattering, and in our tests on ten mobilities it gave 0.7 to 3.2 times the measured value, and typically 1.7 times."}, "notes": ["The conductivity mass is the harmonic mean over three axes.", "Values without an axis are means over directions.", "The acoustic phonons' share is that of the resistivity's mean over directions, on the coarser mesh of wavevectors.", "The remaining notes are on the crystal's structure and ground state.", "The gap in r²SCAN is typically 20 to 30% too narrow, by our tests."], "caution": "Some of these results are doubtful; see the notes after them.", "values": {"drift_mobility_300K_cm2_per_V_s": 400, "drift_mobility_by_axis_300K_cm2_per_V_s": {"a": 360, "c": 480}, "weighted_mobility_300K_cm2_per_V_s": 140, "diffusion_coefficient_300K_cm2_per_s": 10, "momentum_relaxation_time_300K_fs": 110, "acoustic_branches_share_of_resistance_to_nearest_5_percent": 10, "conductivity_mass_300K_in_electron_masses": 0.5, "conductivity_mass_by_axis_300K_in_electron_masses": {"a": 0.54, "c": 0.44}, "density_of_states_mass_of_all_valleys_300K_in_electron_masses": 0.5, "effective_density_of_states_300K_1e19_per_cm3": 0.9, "modelled_seebeck_coefficient_at_1e18_per_cm3_300K_microvolt_per_K": 380, "modelled_highest_power_factor_300K_microwatt_per_cm_K2": 22, "electronic_permittivity": 9.4, "static_permittivity": 11.1, "highest_phonon_energy_meV": 63}, "structure": {"cell": {"a": 5.377, "c": 10.466}, "sites": [["Zn", "4a", 0, 0, 0], ["Si", "4b", 0, 0, 0.5], ["P", "8d", 0.2668, 0.25, 0.125]], "relaxed_in": "r²SCAN", "starting_structure": "a calculated one from the Open Quantum Materials Database"}, "ground_state": {"method": "r²SCAN", "program": "our DFT code", "energy_above_hull_meV_per_atom": 0, "magnetic_order": "none"}, "notes_on_the_results": {"notes": ["The power factor isn't converged with the carriers' mesh of wavevectors.", "The holes lie in one valley at Γ.", "The permittivities are PBEsol's, with its gap widened by 0.79 eV, as much as HSE06 widens it between PBEsol's edges. 1/ε∞ − 1/ε₀, together with the polar phonons' energy, sets how strongly those of long wavelength scatter. At shorter wavelengths the scattering keeps more of PBEsol's own screening.", "The Seebeck coefficient and the power factor are from a model with these carriers alone, in which the conductivity is a power of the energy, fitted to the Boltzmann equation's solution. The power factor is the highest within the doping that the model covers, at about 2 × 10¹⁹ per cm³. The model leaves out scattering by dopants, screening by their carriers, and phonon drag. In our tests on 19 samples of seven crystals, within the doping that it covers, it gave 0.3 to 1.4 times the measured Seebeck coefficients, and typically 0.8 times. It gave 1.2 to 6 times four measured power factors. With a third as many wavevectors the power factor is 67% higher, so it isn't converged and is probably too high.", "With PBEsol's own bands (conductivity mass 0.48 mₑ) and electronic permittivity (10.9), the mobility would be about 1.2 times as high. With a third as many wavevectors for the carriers, the mobility changes by under 2%. That is for the mean. The coarser mesh gives 400 in every direction."]}, "run_times": {"this_property": ["ABINIT, PBEsol search for band valleys with its ground state (8 atoms, bands with spin–orbit coupling): 18 min on 32 vCPUs (Intel Xeon).", "ABINIT, PBEsol DFPT electron–phonon coupling with its ground state and iterative Boltzmann mobilities (8 atoms, 3×3×3 q-mesh, k-meshes up to 34×34×34 near the band edge, bands with spin–orbit coupling): 2.1 h on 60 vCPUs (AMD EPYC)."]}}